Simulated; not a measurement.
{"formula": "Ba2TiSi2O8", "space_group": "P4bm", "property": "core-level shift in X-ray photoemission", "of": {"line": "Ba 3d", "reference": "barium, in space group 229"}, "method": {"name": "r²SCAN without spin–orbit coupling, with a core electron taken out of one atom in a supercell of 52 atoms, and the valence electrons relaxed (ΔSCF). Our own script subtracts the reference crystal's result", "program": "VASP 6.6.1, with our DFT code and pydefect 0.10.1 for a charged supercell's images", "known_error": "In our tests on 16 lines of oxides with a gap, 11 shifts were 0.4 to 1.5 eV above the measured ones, by 1.1 on average, and the others, which were Ti's and those of the narrow-gap Bi₂O₂Se, were up to 0.8 below them."}, "notes": ["The hole leaves the supercell charged. The screening part includes a correction of +0.72 eV for its periodic images, with the electrons' permittivity of 3.1 to 3.2 that our DFT code gives in r²SCAN.", "Counted from the valence band's top, as the known error's measurements of such crystals are too, a shift tells as much of that top as of the atom's charge. Counted from the Fermi level, as most spectra are, the line would lie higher by up to that top's real distance from the conduction band. The top is r²SCAN's, whose error differs between kinds of state, so a small shift between two crystals with unlike tops may be the functional's.", "A positive shift is a higher binding energy than the reference's. The initial-state part is from the level's depth in the ground state, and the screening part is positive where the hole is screened less well than in the reference. Satellites, vibrations and surfaces are left out.", "The level's depth is from the crystal's own cell, and the screening part from two runs of the supercell with the same settings, with the hole and without. There the hole's atom is a species of its own, and the others may have softer PAW files.", "The reference was calculated at its measured structure.", "The remaining notes are on the crystal's structure and ground state.", "In a wide-gap oxide of Ti, V, Nb, Ta, Mo or W, the gap in r²SCAN is typically 0 to 15% below the measured edge of absorption, by our tests."], "values": {"binding_energy_from_the_valence_band_top_eV": 778.03, "binding_energy_shift_eV": -2.47, "initial_state_part_eV": -4.77, "screening_part_eV": 2.3, "counted_from": "the valence band's top", "reference_counted_from": "the Fermi level"}, "structure": {"cell": {"a": 8.552, "c": 5.214}, "sites": [["Ba", "4c", 0.1731, 0.6731, 0], ["Ti", "2a", 0, 0, 0.4596], ["Si", "4c", 0.3719, 0.8719, 0.4831], ["O", "2a", 0, 0, 0.7833], ["O", "2b", 0.5, 0, 0.3673], ["O", "4c", 0.3736, 0.8736, 0.7884], ["O", "8d", 0.0772, 0.2073, 0.3518]], "relaxed_in": "r²SCAN", "starting_structure": "a measured one from the Crystallography Open Database"}, "ground_state": {"method": "r²SCAN", "program": "our DFT code", "energy_above_hull_meV_per_atom": 0, "magnetic_order": "none"}, "run_times": {"this_property": ["Our DFT code, r²SCAN DFPT permittivity and Born charges with their ground state (26 atoms, 24 k-points, further k-points of its own for the field's response): 20 s on 16 vCPUs (AMD EPYC).", "pydefect, image-charge correction: 2 s on 4 vCPUs (Intel Xeon).", "Its runs, timed or not, include those on its reference."]}}